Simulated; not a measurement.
{"formula": "FrFeF3", "space_group": "C2/m", "property": "effective masses", "method": {"name": "r²SCAN+U without spin–orbit coupling or phonons, as the bare bands' conductivity masses, averaged over each edge's carriers at 300 K", "program": "The DFT code and BoltzTraP2 26.3.1"}, "notes": ["A carrier's mass is the harmonic mean over directions.", "The distance to the next band is the least at one k-point, among the states within 0.1 eV of the edge.", "The moments are held in their order, which a real crystal may have lost at 300 K. Another order, even of nearly the same energy, can halve or double a heavy mass.", "Values are capped at 50 mₑ. A heavier mass is only rough, and the interpolation's noise can make it far too light.", "These masses can depend strongly on the U, and with the same U two codes differed by a quarter in one of our tests. Real carriers in such a crystal may hop as small polarons, which are left out.", "The remaining notes are on the crystal's structure and ground state.", "Nearly all the compounds of Fr from which the hull is built are copies of like elements' compounds, so a missing competing phase is likelier than usual.", "In our tests on five chlorides and bromides, the gap in r²SCAN with a U was up to 1.5 eV too narrow. We have tested no fluoride, whose gap may be several eV too narrow.", "r²SCAN+U can choose the wrong magnetic order, or give one to a crystal that really has none.", "With a U, an order of the d orbitals can distort a crystal far more than it really does."], "caution": "Some of these results are doubtful; see the notes after them.", "structure": {"cell": {"a": 11.022, "b": 6.376, "c": 8.592, "beta": 117.67}, "sites": [["Fr", "2a", 0, 0, 0], ["Fr", "4i", 0.214, 0, 0.6406], ["Fe", "2d", 0, 0.5, 0.5], ["Fe", "4i", 0.3781, 0, 0.1321], ["F", "2b", 0, 0.5, 0], ["F", "4e", 0.25, 0.25, 0], ["F", "4i", 0.3004, 0, 0.3248], ["F", "8j", 0.0097, 0.2865, 0.3157]], "relaxed_in": "r²SCAN+U (U = 2.5 eV on Fe)", "starting_structure": "a guess, made by putting other elements into another crystal's structure, with its cell estimated from like compounds, by learned potentials and a fit to DFT's volumes"}, "values": {"electron_mass_mₑ": "over 50", "electron_masses_by_direction_mₑ": {"at 4° from [10−1]": "over 50", "along b": "over 50", "at 12° from [101]": "over 50"}, "electron_density_of_states_mass_mₑ": 9.0, "effective_density_of_conduction_states_at_300_K_per_cm3": 6.8e+20, "distance_to_the_next_conduction_band_of_its_spin_eV": 0.05, "hole_mass_mₑ": "over 50", "hole_masses_by_direction_mₑ": {"along b": "over 50", "along a": "over 50", "normal to the ab plane": "over 50"}, "hole_density_of_states_mass_mₑ": 24, "effective_density_of_valence_states_at_300_K_per_cm3": 3e+21, "distance_to_the_next_valence_band_of_its_spin_eV": 0.25}, "ground_state": {"method": "r²SCAN+U", "program": "dft", "energy_above_hull_meV_per_atom": 0, "magnetic_order": "antiferromagnetic"}, "notes_on_the_results": {"notes": ["Electrons: 79 mₑ at 4° from [10−1], 100 along b and 110 at 12° from [101], with a harmonic mean of 94. Their density-of-states mass, with all bands and valleys, is 9.05 mₑ. At the edge's own wavevector, the next band of its spin lies 0.07 eV higher. Among the states within 0.1 eV of the edge, that vertical distance falls to about 0.05 eV.", "Holes: 280 mₑ along b, 1300 along a and 46000 normal to the ab plane, with a harmonic mean of 690. Their density-of-states mass, with all bands and valleys, is 24.2 mₑ. At the edge's own wavevector, the next band of its spin lies 0.27 eV lower. Among the states within 0.1 eV of the edge, that vertical distance falls to about 0.25 eV.", "The magnetic cell is twice as large as the crystal's primitive cell. That folds the bands, so the next band can be the same one, brought from another wavevector.", "The remaining notes are on the crystal's structure and ground state.", "The crystal's relaxation began in space group R-3m with 15 atoms in the primitive cell, and didn't keep that symmetry."], "on_the_method": {"known_error": "We have no test on magnets or on bands as narrow as its electrons' and holes', whose masses depend strongly on the functional and the U, and whose real carriers often hop as small polarons."}}, "run_times": {"this_property": ["r²SCAN+U single point with band energies, 7 runs (30 atoms, 84 k-points, spin-polarised): from 46 s (bands at 1 k-point) to 12 min (bands at 320 k-points) on 16 vCPUs, summing to 29 min.", "BoltzTraP2, band interpolation and Boltzmann transport (30 atoms, 18 bands, 291 irreducible k-points): 16 s on 4 vCPUs (AMD EPYC).", "Together these used 7.7 vCPU-hours."]}}